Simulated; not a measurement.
{"defect": "a dangling bond on Ga, backed by three N", "passivant": "SH", "place": "0.7 Å into the GaN from interface 1, the Ga face, (0001), of GaN under HfO₂", "stack": "HfO₂ on GaN(0001)", "series": ["one dangling bond's passivants (at H165, a dangling bond on Ga, backed by three N) in a stack of HfO₂ on GaN(0001), by the passivant"], "model": "The clean cell has 263 atoms and is 11.5 × 11.5 Å in the plane. It repeats 13 Å of GaN and 10 Å of amorphous HfO₂, with no vacuum. The cell is a periodic stack of 13 Å of GaN(0001), at its own r²SCAN lattice in the plane, and 10 Å of amorphous HfO₂, of about 9.7 g/cm³. The channel's two faces have 14 Ga–O, 12 N–Hf, 3 N–H and 1 Ga–H bonds. The film has just enough oxygen to close every shell. The learned potentials NEP89 and PET-MAD melted the film and cooled it over about 110 ps, with restraints that kept the faces' chosen bonds, the layers and a small dipole, and kept it from crystallising. It was chosen from several such quenches for a clean gap and a weak field in the channel, in r²SCAN. r²SCAN made and undid 12 defects in it, to let it settle, and relaxed its atoms and its period. A real interface has many local structures, and this is only one model.", "method": "Plane-wave PAW DFT in our DFT code, with waves that fade out about a cutoff of 510 eV and end at 561, the one k-point (¼, ¼, ¼) and 0.01 eV of Gaussian smearing. The meta-GGA r²SCAN and the screened hybrid HSE06 each relaxed all the atoms, at a fixed lattice. The learned potential PET-MAD, which knows no charge, relaxed 11 starts of the bare defect and 54 with the passivant, and proposed their forms. Rough neutral single points, and then the relaxed states' orbitals, suggested which charges could be stable with the Fermi level between about -1.0 and 4.5 eV on HSE06's scale below. No charge past ±4 was tried, nor past ±2 in a cell that differs from the clean one only by an O atom or an added H. r²SCAN relaxed the likeliest forms, and any that were built by rule, with the charge +1, 0 or −1 when bare and +2, +1 or 0 with the passivant. In each charge that the passivated one held, it also relaxed any new form among the lowest two that another learned potential found from those forms and 32 or more distortions. For the passivated defect that search had two rounds, whose starts and forms are counted together, repeats included. The second had more and other distortions, and handed up to twice as many forms to r²SCAN. HSE06 relaxed the lowest of them, and further starts. Each charge's lowest state was then solved again with a free spin and a search for lower electronic states. A charge counts only if it stays at the defect, and its periodic images are removed by this study's own solution of Komsa and Pasquarello's model for layered dielectrics. The single points are only of the charges that HSE06 holds. So small a cell can't show a shallow level. A layer's band edges are calculated apart, in the same functional on a k-mesh, and lined up by the potential at its inner atoms. They are the bulk material's, and lack a thin layer's confinement, though a monolayer's are those of the lone sheet. A crystal's have r²SCAN's shift from spin–orbit coupling, which nothing else has, and a glass's lie in the tails of its bands. No energy has vibrations or temperature.", "known_errors": "Against 10 measured activation energies of H₂'s reaction with dangling bonds and of the H's loss, with zero-point terms, HSE06 was 0.35 eV off on average (16% of their size). That missed our marks, but beat predicting no change between like cases. The others' mean misses were: HISS 0.36 eV (17%), r²SCAN 0.39 eV (18%). At the Si and Ge of a channel, its barriers counted from H₂ in the gas were on average 0.33 eV too low (21%), and its energies to free an H atom 0.48 eV too high (18%). Some of the measured barriers count from H₂ dissolved in the oxide, which could move that first error by 0.1 eV (6%) either way. Those are all in Si, SiGe, SiC or SiO₂, and no other material's, passivant's or step's energy was checked. r²SCAN's anharmonic X–H stretches were on average 2.6% from 12 measured ones, some of them on free surfaces. That failed our check, as it did no better between like cases than predicting no change. Against 10 measured levels of dangling bonds at Si and SiC under SiO₂, HSE06 was 0.58 eV off on average (28% of the gap). That failed our check, as it did no better between like cases than predicting no change. On Si its +1/0 levels were on average 0.31 eV too low (28%), and its 0/−1 levels 0.13 eV too high (12%). On SiC those of a C adatom over a second-layer C, which may not be the measured centre, were 2.01 eV too high (62%). On the hollow site, which was tried afterwards, its +1/0 level was 0.43 eV too low (13%), and its 0/−1 level 0.92 eV too high (28%). Against 46 measured levels of main-group defects in bulk crystals, placed in the middle of such stacks' channels, HSE06 gave a value for 43, and was 0.13 eV off on average (7% of the gap). That missed our marks, but beat predicting no change between like cases. Against 24 measured levels of transition metals placed likewise, HSE06 was 0.18 eV off on average (13% of the gap). That passed our check. Against 9 measured levels in insulators, which are less surely assigned, HSE06 gave a value for 7, and was 0.54 eV off on average (8% of the insulator's calculated gap), mostly too low. That missed our marks, but beat predicting no change between like cases. Against 36 measured valence offsets at insulators, HSE06 was 0.73 eV off on average (36% of their size), mostly too low. That missed our marks, but beat predicting no change between like cases. HSE06's isotropic hyperfine couplings were a median of 22% from 9 measured ones. That missed our marks, but beat predicting no change between like cases. This stack's HSE06 barrier for holes from GaN into amorphous HfO₂, at its (0001) face, is 0.45 eV (75%) over the median of 5 laboratories' measurements, which span 1.1 eV. This stack's HSE06 barrier for holes from GaN into amorphous HfO₂, at its (000-1) face, is 0.71 eV (51%) under one laboratory's measurement. A 4×4 k-mesh moved r²SCAN's formation energies of seven defects by up to 0.03 eV (about 1%) in a stack on Si that is 12 Å wide, and a Si vacancy's by 0.18 eV (about 5%) in one of 11 Å. The search for forms had one round unless the method says two, and it can miss a lower one, above all in a glass. After one round, a harder search put some charge over 0.1 eV lower in r²SCAN in 18 of 70 random defects, by 0.55 eV on average (19% of those formation energies) and up to 1.3. After two, a third round did so in 8 of 50 others, by 0.47 eV on average (23% of those formation energies) and up to 1.0. A state with fewer than two unpaired electrons had our DFT code's light search for lower electronic states, and its standard one lowered none of 180 such states. In 139 defects, VASP's r²SCAN levels on the same structures differed by 0.02 eV on average (0.8% of the first layer's HSE06 gap). In 73 cases drawn at random, a wider search from another seed found a passivated form over 0.1 eV lower in r²SCAN for 21, by up to 3.44 eV (74% of its binding energy). In 69 cases, VASP's r²SCAN binding energy on the same structures differed by 0.03 eV on average (0.5%).", "notes": ["The stack was built round an H atom at this site, so a larger passivant may have less room than one that was there as the insulator grew.", "In each charge the search preferred forms in which the passivant stays as a cap on that atom. One with other bonds can be lower.", "In HSE06 the passivant isn't only a cap, as it also bonds to other atoms: in charge +2, O164; in charge 0, Hf201. Such a charge's energies aren't those of one bond.", "Bare: At a level outside the gap of GaN, one of the two charges would in time give its carrier to those bands. It stays at the defect here, since this thin cell's gap is wider or its own atoms hold it.", "With the passivant: The defect may have further levels in its own layer's wider gap, since a charge whose orbital lies in the bands of GaN can't be kept on it here.", "With the passivant: In charge +2 it lies 0.5 Å into the amorphous HfO₂ from interface 1, the Ga face, (0001), of GaN under HfO₂.", "With the passivant: In charge +1 it lies 0.5 Å into the amorphous HfO₂ from interface 1, the Ga face, (0001), of GaN under HfO₂.", "With the passivant: In charge 0 it lies 0.6 Å into the amorphous HfO₂ from interface 1, the Ga face, (0001), of GaN under HfO₂."], "conventions": "Edges, levels and orbitals count from each functional's own valence edge of GaN, where that layer comes nearest to the bare defect. A built-in field makes that edge vary with depth, which moves any energy that changes the charge. A binding energy is what it takes to remove the passivant, and a reaction energy is negative where passivation gives energy off. A solid element has its r²SCAN structure, a dense k-mesh, and no spin unless it's Cr, Mn, Fe, Co or Ni. An energy at an edge or at mid-gap has the Fermi level there in GaN, and each defect in its lowest held charge. Atoms keep their numbers in the clean stack, added ones follow those, and z runs across the layers. Each near atom is at its periodic image nearest the defect, so a bond may cross the cell's edge. An IAO charge is an atom's charge in our DFT code's intrinsic atomic orbitals.", "band_edges_eV": {"HSE06": {"GaN": {"valence": 0.0, "conduction": 3.21}, "amorphous HfO₂": {"valence": -1.06, "conduction": 4.5}}, "HISS": {"GaN": {"valence": 0.0, "conduction": 4.06}, "amorphous HfO₂": {"valence": -1.24, "conduction": 5.12}}, "TASK": {"GaN": {"valence": 0.0, "conduction": 3.11}, "amorphous HfO₂": {"valence": -0.93, "conduction": 4.39}}, "r²SCAN": {"GaN": {"valence": 0.0, "conduction": 2.36}, "amorphous HfO₂": {"valence": -0.84, "conduction": 3.6}}, "G₀W₀ from HSE06, in the bulk crystal, on HSE06's scale, with no like correction to the defect's levels": {"known_error": "G₀W₀'s edges aren't shown to be better than the hybrids'. It has no vertex terms or vibrations, its gap of Si is 1.41 eV, or 26% over the 1.12 measured at room temperature, and a start from r²SCAN made seven crystals' gaps 6 to 15% narrower.", "GaN": {"valence": -0.8, "conduction": 3.11}}}, "binding_energy_eV": {"against a free SH radical": {"with both in charge +1": {"HSE06": 0.81, "HISS": 0.81}, "with both in charge 0": {"HSE06": 3.32, "HISS": 3.53, "r²SCAN": 3.5}, "at the valence edge": {"HSE06": 2.44, "HISS": 2.87}, "at mid-gap": {"HSE06": 2.05, "HISS": 2.21, "r²SCAN": 2.5}, "at the conduction edge": {"HSE06": 3.32, "HISS": 3.32, "r²SCAN": 3.5}}}, "reaction_energy_at_mid-gap_eV": {"exchanging atoms with orthorhombic S₈ and H₂ molecules": {"HSE06": -0.7, "HISS": -0.98, "r²SCAN": -1.06}, "from H₂S, giving off 1/2 H₂": {"HSE06": -0.27, "HISS": -0.48, "r²SCAN": -0.78}}, "effect on the gap of GaN": {"bare, it has a deep level in the gap; with the passivant, it has a deep level in the gap": ["HSE06", "HISS", "TASK"], "bare, it has a deep level in the gap; with the passivant, it is neutral across the gap": ["r²SCAN"]}, "lowest_held_charges_as_the_Fermi_level_rises_through_that_gap": {"bare": {"HSE06": ["+1", "0"], "HISS": ["+1", "0", "−1"], "TASK": ["+1", "0", "−1"], "r²SCAN": ["+1", "0"]}, "passivated": {"HSE06": ["+2", "0"], "HISS": ["+2", "0"], "TASK": ["+2", "0"]}}, "charge_transition_levels_eV": {"bare": {"+1/0": {"HSE06": 2.88, "HISS": 3.35, "TASK": 2.32, "r²SCAN": 2.18}, "0/−1": {"HSE06": 3.3, "HISS": 3.85, "TASK": 2.98, "r²SCAN": 2.68}}, "passivated": {"+2/+1, which are never the lowest together in HSE06": {"HSE06": 1.62, "HISS": 2.06, "TASK": 0.88}, "+2/0": {"HSE06": 1.0, "HISS": 1.34, "TASK": 0.3}, "+1/0, which are never the lowest together in HSE06": {"HSE06": 0.37, "HISS": 0.62, "TASK": -0.27}}}, "agreement_of_the_functionals": {"spread_of_the_binding_energy_at_mid-gap": "0.45 eV, or 22% of HSE06's binding energy", "all_give_the_reaction_with_the_elements_one_sign": true}, "bare_at_mid-gap_in_HSE06": [{"charge": "+1", "net_spin_moment_mu_B": 0, "atoms": [{"atom": "Ga150", "bonds_angstrom": {"N134": 1.873, "N132": 1.874, "N135": 1.882}, "bond_angles_degrees": [116.8, 118.4, 119.1], "iao_charge": 0.96, "iao_charge_in_the_clean_stack": 0.67}], "largest_move_of_a_host_atom_angstrom": {"within 5 Å": 0.47, "beyond": 0.05}, "localised_orbitals": [{"eV": 4.26, "spin": "both", "filling": 0.0, "share_on_the_near_atoms": 0.43, "largest_shares": {"Ga150": 0.23, "N135": 0.04, "N132": 0.04, "N134": 0.04}}], "included_correction_for_periodic_images_eV": 0.09}], "passivated_in_HSE06": [{"charge": "+2", "net_spin_moment_mu_B": 0, "atoms": [{"atom": "S264", "bonds_angstrom": {"H265": 1.374, "O164": 1.642, "Ga150": 2.458}, "bond_angles_degrees": [90.0, 97.5, 100.4], "iao_charge": 0.51}, {"atom": "H265", "bonds_angstrom": {"S264": 1.374}, "iao_charge": 0.14}, {"atom": "Ga150", "bonds_angstrom": {"N132": 1.898, "N135": 1.904, "N134": 1.915, "S264": 2.458}, "bond_angles_degrees": [88.0, 101.8, 112.2, 115.7, 116.7, 119.3], "iao_charge": 0.79, "iao_charge_in_the_clean_stack": 0.67}, {"atom": "O240", "bonds_angstrom": {"Hf178": 2.027, "Hf227": 2.19, "Hf174": 2.265}, "bond_angles_degrees": [100.8, 111.2, 139.9], "iao_charge": -0.8, "iao_charge_in_the_clean_stack": -0.82}, {"atom": "Hf263", "bonds_angstrom": {"O258": 2.035, "O248": 2.056, "O183": 2.07, "O251": 2.073, "O256": 2.091, "O191": 2.264}, "iao_charge": 1.55, "iao_charge_in_the_clean_stack": 1.54}], "new_bonds_angstrom": {"Ga150–S264": 2.46, "O164–S264": 1.64, "S264–H265": 1.37}, "broken_bonds_angstrom": {"O240–Hf263": 2.93}, "largest_move_of_a_host_atom_angstrom": {"within 5 Å": 0.46, "beyond": 0.22}, "localised_orbitals": [{"eV": 3.54, "spin": "both", "filling": 0.0, "share_on_the_near_atoms": 0.63, "largest_shares": {"S264": 0.26, "O164": 0.13, "Ga149": 0.06, "H265": 0.05}}], "included_correction_for_periodic_images_eV": 0.25}, {"charge": "+1", "net_spin_moment_mu_B": 1, "atoms": [{"atom": "S264", "bonds_angstrom": {"H265": 1.361, "Ga150": 2.337}, "bond_angles_degrees": [90.1], "iao_charge": 0.04}, {"atom": "H265", "bonds_angstrom": {"S264": 1.361}, "iao_charge": 0.15}, {"atom": "Ga150", "bonds_angstrom": {"N132": 1.916, "N134": 1.926, "N135": 1.93, "S264": 2.337}, "bond_angles_degrees": [98.0, 106.3, 111.0, 112.9, 113.1, 114.4], "iao_charge": 0.77, "iao_charge_in_the_clean_stack": 0.67}, {"atom": "O164", "bonds_angstrom": {"Ga149": 1.873, "Hf172": 2.059}, "bond_angles_degrees": [161.7], "iao_charge": -0.68, "iao_charge_in_the_clean_stack": -0.77}], "new_bonds_angstrom": {"Ga150–S264": 2.34, "S264–H265": 1.36}, "largest_move_of_a_host_atom_angstrom": {"within 5 Å": 0.25, "beyond": 0.09}, "hirshfeld_spins": {"S264": 0.51, "O164": 0.38}, "hyperfine_couplings_MHz": [{"atom": "O164", "isotope": "O-17", "isotropic": -99.2, "principal_values": [-228.6, -35.2, -33.7]}, {"atom": "S264", "isotope": "S-33", "isotropic": 47.9, "principal_values": [-13.0, -10.9, 167.5]}, {"atom": "H265", "isotope": "H-1", "isotropic": -29.6, "principal_values": [-45.3, -27.7, -15.9]}, {"atom": "Ga150", "isotope": "Ga-69", "isotropic": -33.7, "principal_values": [-37.1, -33.2, -30.9]}], "localised_orbitals": [{"eV": -0.7, "spin": "up", "filling": 1.0, "share_on_the_near_atoms": 0.45, "largest_shares": {"S264": 0.23, "O164": 0.11}}, {"eV": 1.84, "spin": "down", "filling": 0.0, "share_on_the_near_atoms": 0.9, "largest_shares": {"S264": 0.45, "O164": 0.33}}], "included_correction_for_periodic_images_eV": 0.06}, {"charge": "0", "net_spin_moment_mu_B": 0, "atoms": [{"atom": "S264", "bonds_angstrom": {"H265": 1.347, "Ga150": 2.258, "Hf201": 2.83}, "bond_angles_degrees": [93.6, 96.1, 114.7], "iao_charge": -0.21}, {"atom": "H265", "bonds_angstrom": {"S264": 1.347}, "iao_charge": 0.13}, {"atom": "Ga150", "bonds_angstrom": {"N132": 1.939, "N134": 1.943, "N135": 1.954, "S264": 2.258}, "bond_angles_degrees": [104.5, 109.7, 109.9, 110.0, 110.7, 111.7], "iao_charge": 0.74, "iao_charge_in_the_clean_stack": 0.67}], "new_bonds_angstrom": {"Ga150–S264": 2.26, "Hf201–S264": 2.83, "S264–H265": 1.35}, "largest_move_of_a_host_atom_angstrom": {"within 5 Å": 0.23, "beyond": 0.11}, "localised_orbitals": [{"eV": -0.35, "spin": "both", "filling": 1.0, "share_on_the_near_atoms": 0.42, "largest_shares": {"S264": 0.27, "O164": 0.07}}], "included_correction_for_periodic_images_eV": 0.0, "near_atoms_angstrom": {"S264": [-0.33, -0.25, 0.74], "H265": [0.68, 0.64, 0.77], "Ga150": [-0.35, -0.39, -1.51], "N135": [0.15, 1.4, -2.11], "N134": [0.97, -1.68, -2.1], "O151": [2.13, 1.99, 0.42], "O159": [-1.38, 2.62, 0.35], "O154": [2.91, -0.91, 0.3], "Ga136": [1.93, 1.91, -1.46], "N132": [-2.12, -0.88, -2.12], "Ga144": [-1.23, 2.61, -1.55], "Hf201": [-2.29, 1.48, 1.84], "Ga139": [2.73, -1.1, -1.57], "O175": [-0.73, 1.2, 3.26], "O259": [-2.6, -0.52, 2.44], "Ga149": [0.47, -3.45, -1.4], "O198": [2.09, 0.64, 3.1], "Hf194": [3.51, 0.65, 1.67], "Ga120": [0.13, 1.39, -4.08], "Ga119": [0.98, -1.68, -4.07], "Ga117": [-2.11, -0.89, -4.08]}}], "hydrogen's_vibrations_in_r²SCAN": {"charge": "0", "stretches_with_only_that_bond's_atoms_moving_per_cm": [{"bond": "S264–H265", "length_angstrom": 1.349, "with_H": {"harmonic": 2564, "anharmonic_fundamental": 2419}, "with_D": {"harmonic": 1841, "anharmonic_fundamental": 1767}}]}, "higher_forms_with_the_passivant": {"charge 0": {"r²SCAN": [{"eV_higher": 0.12, "net_spin_moment_mu_B": 0, "new_bonds_angstrom": {"Ga150–S264": 2.25, "Hf201–S264": 2.86, "S264–H265": 1.35}}]}}, "charges_tried_and_not_held_with_the_passivant": {"r²SCAN": {"+1": "the charge or a change of bonds went elsewhere in the stack"}}, "run_times": ["r²SCAN relaxation in our DFT code, 6 runs (262 to 263 atoms): 158 to 1,145 s each on 16 vCPUs (AMD EPYC, Intel Xeon).", "search of the defect's forms with the learned potential PET-MAD, 3 runs (262 to 264 atoms): 109 to 358 s each on 16 vCPUs (AMD EPYC, Intel Xeon).", "r²SCAN single point with a search for lower states in our DFT code, 4 runs (262 to 263 atoms): 174 to 245 s each on 32 vCPUs (AMD EPYC).", "r²SCAN rough single points on the proposed forms in our DFT code, 5 runs (262 to 264 atoms): 127 to 298 s each on 16 vCPUs (AMD EPYC, AMD EPYC 9755, Intel Xeon 6975P-C).", "HSE06 relaxation in our DFT code (263 atoms): 33 s on one H200.", "HSE06 single point with a search for lower states in our DFT code, 4 runs (262 to 263 atoms): 1,140 to 4,549 s each on 32 vCPUs (AMD EPYC, AMD EPYC 9755, Intel Xeon).", "HSE06 relaxation in our DFT code, 3 runs (262 atoms): 409 to 1,496 s each on 32 vCPUs (AMD EPYC 9755, Intel Xeon).", "HISS single point with a search for lower states in our DFT code, 6 runs (262 to 264 atoms): 69 to 80 s each on one H100.", "HISS single point with a search for lower states in our DFT code (263 atoms): 1,463 s on 32 vCPUs (AMD EPYC).", "TASK single point with a search for lower states in our DFT code, 6 runs (262 to 264 atoms): 18 to 29 s each on one H100.", "TASK single point with a search for lower states in our DFT code (263 atoms): 170 s on 32 vCPUs (AMD EPYC).", "r²SCAN relaxation in our DFT code, 11 runs (264 atoms): 15 to 42 s each on one H100.", "relaxations with a learned potential, and not DFT, 2 runs (264 atoms): 7 to 18 s each on one shared H100.", "r²SCAN single point with a search for lower states in our DFT code (264 atoms): 18 s on one H100.", "HSE06 relaxation in our DFT code, 3 runs (264 atoms): 21 to 96 s each on one H100.", "HSE06 single point with a search for lower states in our DFT code, 3 runs (264 atoms): 59 to 62 s each on one H100.", "r²SCAN displacements of hydrogen in our DFT code (264 atoms): 740 s on 16 vCPUs (AMD EPYC 9755)."]}